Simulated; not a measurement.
{"formula": "KYbSiS4", "space_group": "P2_1", "property": "the gap in a hybrid made for molecules, with unscreened exchange at long range", "method": {"name": "a long-range corrected hybrid, starting from the crystal as relaxed in r²SCAN", "program": "dft", "settings": {"hybrid": "CAM-B3LYP"}, "run_in": "CAM-B3LYP", "as_run": ["The DFT code calculated the crystal as relaxed in r²SCAN, with no atom moved and in its magnetic order, in CAM-B3LYP, which has 19% exact exchange at short range and 65% at long range, with parameters fitted to molecules."], "in_general": "CAM-B3LYP (Yanai et al., 2004) and LC-ωPBE (Vydrov and Scuseria, 2006) lack a crystal's screening. Spin–orbit coupling and zero-point motion are left out. Allowing for those, in our tests CAM-B3LYP's gaps were 1 to 3 eV too wide in semiconductors and main-group oxides, and LC-ωPBE's 4 to 5, reaching 5 and 7 with partly filled d shells. CAM-B3LYP was within about 1 eV in alkali halides and alkaline-earth fluorides. The DFT code gives the levels and the moments. Our own scripts find the band edges, taking levels between the k-mesh's points from a like hybrid of shorter range."}, "notes": ["The DFT code calculated the crystal as relaxed in r²SCAN, with no atom moved and in its magnetic order, in CAM-B3LYP, which has 19% exact exchange at short range and 65% at long range, with parameters fitted to molecules."], "structure": {"cell": {"a": 6.398, "b": 6.619, "c": 8.54, "beta": 107.35}, "sites": [["K", "2a", 0.2347, 0, 0.4359], ["Yb", "2a", 0.2658, 0.97, 0.947], ["Si", "2a", 0.2797, 0.5182, 0.1737], ["S", "2a", 0.0735, 0.5758, 0.9329], ["S", "2a", 0.0827, 0.5195, 0.3313], ["S", "2a", 0.4779, 0.2479, 0.7804], ["S", "2a", 0.4717, 0.2515, 0.1973]], "relaxed_in": "r²SCAN", "starting_structure": "a measured one from the Crystallography Open Database"}, "values": {"band_gap_by_CAM-B3LYP_in_eV": 4.87}, "notes_on_the_results": {"notes": ["Band gap (CAM-B3LYP): 4.87 eV, indirect. The least direct gap is 4.89 eV. That is in the zone of the magnetic cell, which is twice as large as the crystal's primitive cell and folds its bands. r²SCAN's own gap is 0.26 eV, and direct.", "Moments in CAM-B3LYP: Yb 0.96 (0.71 before) μB, with a net moment of 0.00 μB per formula unit."]}, "run_times": {"this_calculation": ["CAM-B3LYP single point (28 atoms, 12 k-points, spin-polarised): 28 min on 32 vCPUs (AMD EPYC).", "The DFT code, double-range-separated hybrid single point with band energies (28 atoms, 12 k-points, bands at 5 k-points, spin-polarised): 19 min on 32 vCPUs (AMD EPYC).", "Together these used 25 vCPU-hours."]}}